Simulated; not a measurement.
{"formula": "Na4MoO2N2", "space_group": "P-1", "property": "band gap under pressure", "method": {"name": "r²SCAN, from cells of slightly less and more volume with the shape and atoms relaxed, at 0 K", "program": "dft", "known_error": "In our tests of r²SCAN on nine mostly stiff crystals without moments, the gap's dE/d ln V was on average 1.0 eV from the measured one and its dE/dP 7 meV per GPa, though a soft crystal's error per GPa can be many times that."}, "notes": ["The remaining notes are on the crystal's structure and ground state.", "The gap in r²SCAN is typically 20 to 30% too narrow, by our tests."], "values": {"gap_slope_with_pressure_meV_per_GPa": 45.8, "gap_slope_with_log_volume_eV": -2.43, "least_direct_gap_slope_with_log_volume_eV": -2.57, "hydrostatic_bulk_modulus_GPa": 53.2}, "structure": {"cell": {"a": 5.844, "b": 5.868, "c": 8.808, "alpha": 82.9, "beta": 71.77, "gamma": 68.94}, "sites": [["Na", "2i", 0.0205, 0.2612, 0.4422], ["Na", "2i", 0.1102, 0.7226, 0.1832], ["Na", "2i", 0.2591, 0.2384, 0.0165], ["Na", "2i", 0.445, 0.2418, 0.5988], ["Mo", "2i", 0.3413, 0.7199, 0.7626], ["O", "2i", 0.1407, 0.5162, 0.8141], ["O", "2i", 0.3477, 0.8434, 0.9468], ["N", "2i", 0.2054, 0.9622, 0.6376], ["N", "2i", 0.3446, 0.4559, 0.3535]], "relaxed_in": "r²SCAN", "starting_structure": "a calculated one from the Materials Project"}, "ground_state": {"method": "r²SCAN", "program": "dft", "energy_above_hull_meV_per_atom": 0, "band_gap_eV": 2.71, "magnetic_order": "none"}, "notes_on_the_results": {"notes": ["With 2% less and more volume (steps of 0.02 in ln V), and the shape and atoms relaxed, the pressure changes by +1.11 and −1.02 GPa, which is a bulk modulus of 53.2 GPa. Each 1% of volume changes a by 0.26%, b by 0.29% and c by 0.44%, and the angles too.", "The r²SCAN gap changes by +49 meV when squeezed and by −49 meV when stretched, so dE/d ln V is −2.43 eV and dE/dP is 45.8 meV per GPa.", "The least direct gap changes by +51 meV when squeezed and by −52 meV when stretched, so its dE/d ln V is −2.57 eV and its dE/dP is 48.3 meV per GPa."]}, "run_times": {"this_property": ["r²SCAN relaxation in a fixed cell, 9 runs (18 atoms, 168 k-points): from 18 s (2 steps) to 39 s (5 steps) on 16 vCPUs (AMD EPYC), summing to 4.5 min.", "r²SCAN single point with band energies, 3 runs (18 atoms, bands at 95 k-points): from 9 s to 11 s (both of those: 32 k-points) on 16 vCPUs (AMD EPYC), summing to 30 s.", "Together these used 80 vCPU-minutes."]}}